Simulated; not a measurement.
{"formula": "Nb9VO25", "space_group": "I-4", "property": "dielectric response", "method": {"name": "r²SCAN perturbation theory, at 0 K", "program": "dft", "known_error": "In our tests against measurements, in r²SCAN, electronic permittivities over 5, in transition metals' compounds, were typically 16% too high (12 crystals)."}, "notes": ["The indices and the reflectance, at normal incidence, hold well below the gap and above the vibrations, and the polarisability is by Clausius and Mossotti's relation. A single permittivity is a mean over directions, and the single index and the reflectance follow from the mean electronic permittivity. The principal indices are listed lowest first, and the birefringence is their spread.", "Tensors have x along a and y in the plane of a and b, and a Born tensor is that of the atom at its site's listed position, with a row for each direction of the field. An element's sites are numbered in the structure's order.", "The listed frequencies are harmonic, at Γ and transverse, with each degenerate set given once, and a negative one is imaginary. Stability away from Γ wasn't calculated.", "The remaining notes are on the crystal's structure and ground state.", "In our tests on thirteen oxides of pentavalent V, the gap in r²SCAN was from 13% narrower than the measured one to 30% wider, and more often wider."], "values": {"static_permittivity": null, "electronic_permittivity": 5.3, "ionic_permittivity": null, "refractive_index": 2.3, "principal_refractive_indices": [2.282, 2.312, 2.312], "birefringence": 0.03, "reflectance_below_the_gap": 0.156, "electronic_polarisability_Å3_per_formula_unit": 66.9, "static_permittivity_tensor": null, "electronic_permittivity_tensor": [[5.35, 0, 0], [0, 5.35, 0], [0, 0, 5.21]], "born_charges_e": [{"site": "Nb1", "mean": 9.56, "tensor": [[8.83, 0.81, 0], [-0.81, 8.83, 0], [0, 0, 11.04]]}, {"site": "Nb2", "mean": 7.64, "tensor": [[8.41, -0.11, -0.04], [-0.53, 7.11, 0.07], [-0.31, -0.14, 7.4]]}, {"site": "Nb3", "mean": 7.51, "tensor": [[7.21, 1.23, -0.2], [1.11, 8.29, 0.22], [-0.12, -0.6, 7.03]]}, {"site": "V", "mean": 4.93, "tensor": [[5.63, -1.56, 0], [1.56, 5.63, 0], [0, 0, 3.55]]}, {"site": "O1", "mean": -3.8, "tensor": [[-1.38, -0.11, 0], [0.11, -1.38, 0], [0, 0, -8.64]]}, {"site": "O2", "mean": -2.7, "tensor": [[-5.11, 1.77, 0.05], [1.82, -2.06, -0.03], [-0.24, 0.13, -0.95]]}, {"site": "O3", "mean": -3.01, "tensor": [[-2.51, -2.64, 0], [-2.06, -5.47, 0], [0.07, 0.09, -1.04]]}, {"site": "O4", "mean": -2.63, "tensor": [[-4.19, 2.42, -1.32], [1.89, -2.24, 0.9], [-0.85, 0.74, -1.48]]}, {"site": "O5", "mean": -3.19, "tensor": [[-1.47, -0.29, -0.01], [-0.32, -2.34, -0.08], [0.02, 0.02, -5.78]]}, {"site": "O6", "mean": -3.15, "tensor": [[-2.39, 0.31, 0.21], [0.31, -1.61, -0.18], [0.22, -0.04, -5.45]]}, {"site": "O7", "mean": -3.13, "tensor": [[-2.1, -2.34, -0.05], [-2.29, -6.07, -0.05], [0.01, 0.12, -1.22]]}], "infrared_active_frequencies_cm-1": [-137, 69, 81, 84, 92, 116, 120, 124, 148, 156, 176, 178, 179, 195, 208, 209, 228, 230, 247, 249, 258, 258, 260, 268, 277, 278, 289, 303, 309, 323, 338, 358, 381, 402, 410, 433, 445, 456, 459, 471, 480, 484, 595, 605, 637, 656, 713, 722, 839, 879, 990, 1001], "permittivity_that_each_adds": null, "other_optical_frequencies_cm-1": [69, 104, 108, 119, 158, 172, 222, 230, 248, 267, 268, 282, 288, 318, 349, 414, 457, 470, 484, 596, 645, 905, 933, 995], "highest_polar_longitudinal_frequency_cm-1": 1004}, "structure": {"cell": {"a": 15.79, "c": 3.818}, "sites": [["Nb", "2a", 0, 0, 0], ["Nb", "8g", 0.106, 0.2183, 0.0002], ["Nb", "8g", 0.1161, 0.6752, 0.992], ["V", "2c", 0, 0.5, 0.25], ["O", "2b", 0, 0, 0.5], ["O", "8g", 0.012, 0.7204, 0.9924], ["O", "8g", 0.0515, 0.116, 0.0013], ["O", "8g", 0.055, 0.4271, 0.4894], ["O", "8g", 0.112, 0.2513, 0.4979], ["O", "8g", 0.1473, 0.6584, 0.5012], ["O", "8g", 0.1764, 0.783, 0.0076]], "relaxed_in": "r²SCAN", "starting_structure": "a calculated one from the Materials Project"}, "ground_state": {"method": "r²SCAN", "program": "dft", "energy_above_hull_meV_per_atom": 0, "magnetic_order": "none"}, "notes_on_the_results": {"notes": ["The static permittivity is too unsure to count as a result. A vibration at Γ is imaginary, at 137i cm⁻¹, so in r²SCAN the crystal would distort, unless zero-point motion or heat holds it. The ions' response holds only at a minimum. Moving the atoms along the vibration at 137i cm⁻¹ would lower the space group to C2. From the electrons and the real vibrations alone, the static permittivity would be 75.1 in the plane of a and b and 39.6 along c, with a mean of 63.3. That leaves out a polar vibration that came out imaginary or at zero, so a real crystal's value may be far higher for a field along that vibration's dipole.", "The lowest optical vibration's kinetic energy is 80% Nb and 20% O, and the highest one's 90% O.", "By site, the lowest vibration's kinetic energy is 76% Nb1 and 14% O3."]}, "run_times": {"this_property": ["r²SCAN DFPT Γ-point phonons, permittivity and Born charges with their ground state (35 atoms, 40 k-points, further k-points of its own for the field's response): 2.5 min on 16 vCPUs (AMD EPYC)."]}}